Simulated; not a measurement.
{"formula": "SrAg2SnSe3S", "space_group": "P1", "property": "band gap under pressure", "method": {"name": "r²SCAN+rVV10, from cells of slightly less and more volume with the shape and atoms relaxed, at 0 K", "program": "dft", "known_error": "In our tests of r²SCAN on nine mostly stiff crystals without moments, the gap's dE/d ln V was on average 1.0 eV from the measured one and its dE/dP 7 meV per GPa, though a soft crystal's error per GPa can be many times that."}, "notes": ["The slopes leave out spin–orbit coupling, which can change them.", "The remaining notes are on the crystal's structure and ground state.", "r²SCAN+rVV10 puts Cu's and Ag's filled d levels too high, so such a compound's gap is typically 0.6 to 1.1 eV too narrow, and can close."], "values": {"gap_slope_with_pressure_meV_per_GPa": -52.9, "gap_slope_with_log_volume_eV": 2.0, "least_direct_gap_slope_with_log_volume_eV": 1.71, "hydrostatic_bulk_modulus_GPa": 37.9}, "structure": {"cell": {"a": 6.435, "b": 6.463, "c": 6.484, "alpha": 104.26, "beta": 111.33, "gamma": 113.18}, "sites": [["Ag", "1a", 0, 0, 0], ["Ag", "1a", 0.0037, 0.6145, 0.647], ["Sr", "1a", 0.5048, 0.8215, 0.3325], ["Sn", "1a", 0.4916, 0.3194, 0.8288], ["Se", "1a", 0.4995, 0.9376, 0.854], ["Se", "1a", 0.5004, 0.3449, 0.4483], ["Se", "1a", 0.9067, 0.7069, 0.2103], ["S", "1a", 0.1046, 0.2967, 0.8168]], "relaxed_in": "r²SCAN+rVV10", "starting_structure": "a calculated one from the Open Quantum Materials Database"}, "ground_state": {"method": "r²SCAN+rVV10", "program": "dft", "energy_above_hull_meV_per_atom": 19, "band_gap_eV": 0.25, "band_gap_with_spin_orbit_eV": 0.25, "magnetic_order": "none"}, "notes_on_the_results": {"notes": ["With 1% less and more volume (steps of 0.01 in ln V), and the shape and atoms relaxed, the pressure changes by +0.39 and −0.37 GPa, which is a bulk modulus of 37.9 GPa. Each 1% of volume changes a by 0.34%, b by 0.29% and c by 0.32%, and the angles too.", "The r²SCAN+rVV10 gap changes by −19 meV when squeezed and by +21 meV when stretched, so dE/d ln V is 2.00 eV and dE/dP is −52.9 meV per GPa.", "The least direct gap changes by −16 meV when squeezed and by +18 meV when stretched, so its dE/d ln V is 1.71 eV and its dE/dP is −45.1 meV per GPa."]}, "run_times": {"this_property": ["r²SCAN+rVV10 relaxation in a fixed cell, 11 runs (8 atoms, 6×6×6 k-mesh): from 17 s (1 step) to 50 s (5 steps) on 16 vCPUs (AMD EPYC), summing to 6.6 min.", "r²SCAN+rVV10 single point with band energies, 3 runs (8 atoms, 5×5×5 k-mesh, bands at 373 k-points): 18 to 21 s each on 16 vCPUs (AMD EPYC), summing to 58 s.", "Together these used 2.0 vCPU-hours."]}}